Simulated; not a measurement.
{"formula": "Li2AgCrCl6", "space_group": "R3", "property": "band gap", "method": {"name": "HSE06, without phonons or spin–orbit coupling", "program": "dft", "known_error": "In our tests on 44 magnetic insulators of 3d metals, HSE06 missed the measured gap, mostly an edge of absorption, by 0.7 eV on average, and was usually too wide."}, "notes": ["The least direct gap is taken within one spin.", "Excitations within a partly filled d shell can absorb light far below this gap.", "Coordinates of k are in the reciprocal axes of the conventional cell.", "The remaining notes are on the crystal's structure and ground state.", "r²SCAN+U can choose the wrong magnetic order, or give one to a crystal that really has none."], "values": {"band_gap_eV": 3.14, "gap_type": "indirect", "valence_top_at": "zone-boundary point k = (0.5, 0, 0.5)", "conduction_bottom_at": "zone-boundary point k = (0, 0.5, 1)", "least_direct_gap_eV": 3.25, "least_direct_gap_at": "zone-boundary point k = (0, 0.5, 1)", "sizes_of_the_largest_moments_within_atomic_spheres_μB": {"Cr": 2.79}}, "structure": {"cell": {"a": 6.338, "c": 17.503}, "sites": [["Li", "3a", 0, 0, 0], ["Li", "3a", 0, 0, 0.4836], ["Ag", "3a", 0, 0, 0.1905], ["Cr", "3a", 0, 0, 0.6759], ["Cl", "9b", 0.0098, 0.318, 0.7508], ["Cl", "9b", 0.0211, 0.7143, 0.5939]], "relaxed_in": "r²SCAN+U (U = 1 eV on Cr)", "starting_structure": "a calculated one from the Alexandria database"}, "ground_state": {"method": "r²SCAN+U", "program": "dft", "energy_above_hull_meV_per_atom": 20, "band_gap_eV": 2.0, "magnetic_order": "ferromagnetic"}, "notes_on_the_results": {"notes": ["Both edges belong to the majority spin."]}, "run_times": {"this_property": ["HSE06 single point with band energies (10 atoms, 50 k-points, bands at 4 k-points, spin-polarised): 60 s on 16 vCPUs (Intel Xeon)."]}}